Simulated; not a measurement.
{"formula": "Li6CeU2N6", "space_group": "P-3", "property": "orbital make-up of the electronic states", "method": {"name": "r²SCAN, with Löwdin's projections of the states", "program": "our DFT code", "known_error": "In our tests on 61 crystals, our DFT code and VASP agreed within 0.05 eV on a centre and 1 point on a share nine times in ten, but another choice of orbitals often changes a share by 10 to 60% of itself, and typically moves a centre by 0.1 eV, or by 0.3 for an early metal's d and 0.7 for a metal's p."}, "notes": ["Our DFT code projects the states on free atoms' orbitals, made orthogonal by Löwdin's method, and our own script averages over energy, so counts and shares are approximate.", "A shell's centre is the mean energy of the middle 80% of its filled states, over all its element's atoms, and its marks are the means around their 10% and 90% points. Its count includes its share of the bonds, so a formally empty shell has one too.", "What a shell has below the lowest energy that is counted, as in the 2s bands of N, O and F, is left out, so its count can be short.", "Energies are from the Fermi level, and states are counted down to −12 eV. A shell may have gaps between its marks, so its centre is a mean and needn't be a level. Weight in a distant band can pull a mark far out, and the centre too.", "In reality the 5f states of U are much changed by spin–orbit coupling and by correlation, which are left out, so their figures are only a rough guide.", "Densities of states are of both spins, and are converged to about 5%, except beside narrow peaks and in dips. Those at the Fermi level are averaged over about 0.1 eV, so beside a steep edge they take in its tail.", "The rest of the states lies in shells that aren't named, such as most elements' outer s, or in no orbital, as between the atoms. Most metals' empty p shells aren't projected on, so their neighbours' counts and shares take in part of that weight.", "The d shells of Ce and U are wide enough to take in part of the neighbours' states, so their weight in the filled states and at the Fermi level can be too high.", "These states are calculated without spin–orbit coupling, which would split Ce 4f.", "The remaining notes are on the crystal's structure and ground state.", "r²SCAN leaves the 4f electron of trivalent Ce at the Fermi level, which can make an insulator a metal. A partly filled 4f shell has several states in r²SCAN, and a calculation can end in one that is up to 0.1 eV per atom above the lowest.", "A partly filled 5f shell has several states in r²SCAN, and a calculation can end in one that is up to 0.1 eV per atom above the lowest, with another gap and another ranking of the magnetic orders. In our tests, r²SCAN's volumes for metals with moments on uranium ran from 4% too small to 7% too large. In our tests against measurement, r²SCAN bound U₂N₃ too strongly, by 0.12 to 0.15 eV per atom, though it had UN's formation energy right.", "DFT can miss strong correlation in the 5f bands of uranium, so the real states at the Fermi level may be quite different.", "r²SCAN can give a metal moments that are too large, or that the real one lacks, and can choose the wrong order."], "caution": "The crystal's structure or ground state is in some doubt; see the notes after the results.", "values": {"filled_shells": {"Ce 5d": {"electrons_per_atom": 1.5, "centre_eV": -3.98, "lower_mark_eV": -5.2, "upper_mark_eV": -2.3}, "Ce 4f": {"electrons_per_atom": 1.1, "centre_eV": -0.89, "lower_mark_eV": -3.6, "upper_mark_eV": -0.1}, "U 6d": {"electrons_per_atom": 1.9, "centre_eV": -4.39, "lower_mark_eV": -5.3, "upper_mark_eV": -3.1}, "U 5f": {"electrons_per_atom": 2.7, "centre_eV": -1.96, "lower_mark_eV": -4.0, "upper_mark_eV": -0.3}, "N 2p": {"electrons_per_atom": 4.1, "centre_eV": -3.77, "lower_mark_eV": -5.0, "upper_mark_eV": -2.7}}, "states_at_the_fermi_level_per_eV_per_atom": 0.34, "mean_states_per_eV_per_atom_in_ranges_from_the_fermi_level": {"−1.5 to 0 eV": 0.18, "−0.3 to 0 eV": 0.23, "0 to 0.3 eV": 0.39, "0 to 1.5 eV": 1.1}, "shares_at_the_fermi_level_percent": {"U 5f": 60, "Ce 4f": 26, "U 6d": 4, "Ce 5d": 4, "N 2p": 3, "the rest": 3}, "states_at_the_fermi_level_per_eV_per_atom_of_its_element": {"Ce 5d": 0.2, "Ce 4f": 1.34, "U 6d": 0.12, "U 5f": 1.54, "N 2p": 0.024}}, "structure": {"cell": {"a": 6.191, "c": 5.432}, "sites": [["Li", "6g", 0.0595, 0.3734, 0.4052], ["Ce", "1a", 0, 0, 0], ["U", "2d", "1/3", "2/3", 0.9778], ["N", "6g", 0.0104, 0.6489, 0.2245]], "relaxed_in": "r²SCAN", "starting_structure": "a calculated one, made by putting other elements into a structure from the Materials Project or the Crystallography Open Database and relaxing it with the learned potential PET-OMat"}, "ground_state": {"method": "r²SCAN", "program": "our DFT code", "energy_above_hull_meV_per_atom": 2, "magnetic_order": "ferromagnetic", "kind_of_order_is_decided_in_this_method": false}, "notes_on_the_results": {"notes": ["Within 1.5 eV of the Fermi level the density of states, per eV and atom and averaged over about 0.1 eV, is highest (1.96) at the upper end of that range. Unaveraged, it is under 0.002, as in a gap or a very light band, from about −2.18 to −1.33 eV.", "The remaining notes are on the crystal's structure and ground state.", "The ground state's moments on uranium are the spins alone, without the orbital moments that spin–orbit coupling brings. The real moments on uranium, and their order, may be quite different, and in many such metals they vanish.", "The magnetic order is undecided, since the lowest states are too close to rank with confidence."]}, "run_times": {"this_property": ["Our DFT code, r²SCAN single point with density of states (15 atoms, 7×7×7 k-mesh, 12×12×12 k-mesh for the density of states, spin-polarised): 51 s on 16 vCPUs (AMD EPYC)."]}}